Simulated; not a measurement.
{"series": "Binding of L, with a charge of −1, to give Zn(II) with 2 × L, at a net charge of 0", "what_changes": "the ligand L", "about": "These values are gathered from the members' own records, and the series may have further members that aren't given here. A pair of members is compared in the methods that have both. The methods disagree on it if two put it in opposite orders, each by more than any stated margin, and it's otherwise too close to tell if one is within that margin. Signs are counted likewise. A percentage is null where the mean size is within the margin. Agreement between methods doesn't show that they're right.", "quantities": [{"quantity": "log₁₀ K of binding, with 12 outer waters", "methods_and_checks": ["Single points in def2-TZVPD and SMD water, with any CCSD(T) in a local approximation (DLPNO) and near its basis limit, on B3LYP-D4's structures and vibrations of the lowest forms that a learned potential proposed, at 25 °C. Any CCSD(T) has ωB97M-V's outer waters. All methods share their arrangements, which scatter by about 6 kJ/mol a solute, so small differences between members may be chance. Against 553 binding constants that were measured, or follow from measured constants, ωB97M-V's values with 12 outer waters were 2.5 powers of ten off on average (50% of their mean size), with a mean error of +1.8. The other methods' average misses were: PBE0-D3(BJ) 3.3, r²SCAN-D4 2.9, CCSD(T) 2.5 (on 131). Between like-charged cases that differ only in the ion or the ligand, the 2741 changes were off by 67% of their measured mean size, and 92% of the 1754 of a power of ten or more had the right sign. Within one oxidation state, the 2708 changes were off by 67% of their measured mean size, and 92% of the 1736 of a power of ten or more had the right sign. The check of ωB97M-V, whose marks were 2 powers of ten, 50% and 85%, was missed."], "members": [{"member": "5-aminotetrazolate, as CH₂N₅⁻", "note": "[Zn(CH₂N₅)(H₂O)₅]⁺ + CH₂N₅⁻ ⇌ [Zn(CH₂N₅)₂(H₂O)₄] + H₂O.", "ωB97M-V": 3.0, "PBE0-D3(BJ)": 2.6, "r²SCAN-D4": 2.7}, {"member": "acetate, as C₂H₃O₂⁻", "note": "[Zn(C₂H₃O₂)(H₂O)₅]⁺ + C₂H₃O₂⁻ ⇌ [Zn(C₂H₃O₂)₂(H₂O)₄] + H₂O.", "ωB97M-V": 1.4, "PBE0-D3(BJ)": 1.9, "r²SCAN-D4": 1.8, "CCSD(T)": 1.8}, {"member": "acetylacetonate, as C₅H₇O₂⁻", "note": "[Zn(C₅H₇O₂)(H₂O)₄]⁺ + C₅H₇O₂⁻ ⇌ [Zn(C₅H₇O₂)₂(H₂O)₂] + 2 H₂O.", "ωB97M-V": 6.2, "PBE0-D3(BJ)": 5.9, "r²SCAN-D4": 6.1}, {"member": "bromide, as Br⁻", "note": "[ZnBr(H₂O)₅]⁺ + Br⁻ ⇌ [ZnBr₂(H₂O)₂] + 3 H₂O. Its record lists a doubt.", "ωB97M-V": 0.8, "PBE0-D3(BJ)": 4.4, "r²SCAN-D4": 1.1, "CCSD(T)": 4.4}, {"member": "chloride, as Cl⁻", "note": "[ZnCl(H₂O)₅]⁺ + Cl⁻ ⇌ [ZnCl₂(H₂O)₂] + 3 H₂O.", "ωB97M-V": 1.0, "PBE0-D3(BJ)": 4.1, "r²SCAN-D4": 1.0, "CCSD(T)": 4.5}, {"member": "fluoride, as F⁻", "note": "[ZnF(H₂O)₅]⁺ + F⁻ ⇌ [ZnF₂(H₂O)₄] + H₂O.", "ωB97M-V": 0.0, "PBE0-D3(BJ)": -0.8, "r²SCAN-D4": -0.1, "CCSD(T)": 1.3}, {"member": "glycinate, as C₂H₄NO₂⁻", "note": "[Zn(C₂H₄NO₂)(H₂O)₄]⁺ + C₂H₄NO₂⁻ ⇌ [Zn(C₂H₄NO₂)₂(H₂O)₂] + 2 H₂O.", "ωB97M-V": 4.3, "PBE0-D3(BJ)": 4.8, "r²SCAN-D4": 3.0, "CCSD(T)": 4.9}, {"member": "iodide, as I⁻", "note": "[ZnI(H₂O)₅]⁺ + I⁻ ⇌ [ZnI₂(H₂O)₂] + 3 H₂O.", "ωB97M-V": -1.2, "PBE0-D3(BJ)": 2.8, "r²SCAN-D4": -0.1, "CCSD(T)": 2.1}, {"member": "nitrate, as NO₃⁻", "note": "[Zn(NO₃)(H₂O)₅]⁺ + NO₃⁻ ⇌ [Zn(NO₃)₂(H₂O)₄] + H₂O.", "ωB97M-V": 1.5, "PBE0-D3(BJ)": 2.0, "r²SCAN-D4": 2.2, "CCSD(T)": 1.9}, {"member": "peroxide, as HO₂⁻", "note": "[Zn(HO₂)(H₂O)₅]⁺ + HO₂⁻ ⇌ [Zn(HO₂)₂(H₂O)₃] + 2 H₂O.", "ωB97M-V": 2.0, "PBE0-D3(BJ)": 2.7, "r²SCAN-D4": 1.7, "CCSD(T)": 4.0}, {"member": "phosphate, as H₂PO₄⁻", "note": "[Zn(H₂PO₄)(H₂O)₅]⁺ + H₂PO₄⁻ ⇌ [Zn(H₂PO₄)₂(H₂O)₃] + 2 H₂O.", "ωB97M-V": 0.1, "PBE0-D3(BJ)": 1.8, "r²SCAN-D4": 0.0}, {"member": "silicate, as H₃SiO₄⁻", "note": "[Zn(H₃SiO₄)(H₂O)₅]⁺ + H₃SiO₄⁻ ⇌ [Zn(H₃SiO₄)₂(H₂O)₃] + 2 H₂O.", "ωB97M-V": 2.8, "PBE0-D3(BJ)": 4.4, "r²SCAN-D4": 2.3}], "agreement": {"margin": 0.5, "all methods": {"on_each_member's_sign": {"agree": 9, "disagree": 2, "too_close_to_tell": 1}, "on_each_pair's_order": {"agree": 33, "disagree": 12, "too_close_to_tell": 21}}, "PBE0-D3(BJ) against ωB97M-V": {"on_each_member's_sign": {"agree": 9, "disagree": 1, "too_close_to_tell": 2}, "on_each_pair's_order": {"agree": 40, "disagree": 10, "too_close_to_tell": 16}, "mean_difference": 1.23, "mean_absolute_difference_as_percent_of_the_mean_size": 72.8, "mean_absolute_difference_in_changes_between_members_as_percent_of_their_mean_size": 79.5}, "r²SCAN-D4 against ωB97M-V": {"on_each_member's_sign": {"agree": 9, "disagree": 0, "too_close_to_tell": 3}, "on_each_pair's_order": {"agree": 52, "disagree": 0, "too_close_to_tell": 14}, "mean_difference": -0.0167, "mean_absolute_difference_as_percent_of_the_mean_size": 21.4, "mean_absolute_difference_in_changes_between_members_as_percent_of_their_mean_size": 29.6}, "CCSD(T) against ωB97M-V": {"on_each_member's_sign": {"agree": 6, "disagree": 1, "too_close_to_tell": 1}, "on_each_pair's_order": {"agree": 13, "disagree": 3, "too_close_to_tell": 12}, "mean_difference": 1.89, "mean_absolute_difference_as_percent_of_the_mean_size": 123.8, "mean_absolute_difference_in_changes_between_members_as_percent_of_their_mean_size": 91.6}}}, {"quantity": "log₁₀ K of binding, with no outer waters", "methods_and_checks": ["Single points in def2-TZVPD and SMD water, with any CCSD(T) in a local approximation (DLPNO) and near its basis limit, on B3LYP-D4's structures and vibrations of the lowest forms that a learned potential proposed, at 25 °C. Each species' form was chosen by ωB97M-V, allowing for outer waters, and so needn't be its lowest without them, or in another method. Against 553 binding constants that were measured, or follow from measured constants, ωB97M-V's values with no outer waters were 9.3 powers of ten off on average (185% of their mean size), with a mean error of +9.3. Between like-charged cases that differ only in the ion or the ligand, the 2741 changes were off by 121% of their measured mean size, and 93% of the 1754 of a power of ten or more had the right sign. Within one oxidation state, the 2708 changes were off by 120% of their measured mean size, and 93% of the 1736 of a power of ten or more had the right sign. The check of ωB97M-V, whose marks were 2 powers of ten, 50% and 85%, was missed."]}, {"quantity": "the product's shortest bond from the centre to that ligand, in Å", "methods_and_checks": ["B3LYP-D4 in C-PCM water, with no outer waters. Each species' form was chosen by ωB97M-V, allowing for outer waters, and so needn't be its lowest without them, or in another method."], "members": [{"member": "5-aminotetrazolate, as CH₂N₅⁻", "note": "In [Zn(CH₂N₅)₂(H₂O)₄].", "B3LYP-D4": 2.074}, {"member": "acetate, as C₂H₃O₂⁻", "note": "In [Zn(C₂H₃O₂)₂(H₂O)₄].", "B3LYP-D4": 2.06}, {"member": "acetylacetonate, as C₅H₇O₂⁻", "note": "In [Zn(C₅H₇O₂)₂(H₂O)₂].", "B3LYP-D4": 2.04}, {"member": "bromide, as Br⁻", "note": "In [ZnBr₂(H₂O)₂].", "B3LYP-D4": 2.382}, {"member": "chloride, as Cl⁻", "note": "In [ZnCl₂(H₂O)₂].", "B3LYP-D4": 2.24}, {"member": "fluoride, as F⁻", "note": "In [ZnF₂(H₂O)₄].", "B3LYP-D4": 1.94}, {"member": "glycinate, as C₂H₄NO₂⁻", "note": "In [Zn(C₂H₄NO₂)₂(H₂O)₂].", "B3LYP-D4": 2.112}, {"member": "iodide, as I⁻", "note": "In [ZnI₂(H₂O)₂].", "B3LYP-D4": 2.58}, {"member": "nitrate, as NO₃⁻", "note": "In [Zn(NO₃)₂(H₂O)₄].", "B3LYP-D4": 2.157}, {"member": "peroxide, as HO₂⁻", "note": "In [Zn(HO₂)₂(H₂O)₃].", "B3LYP-D4": 1.972}, {"member": "phosphate, as H₂PO₄⁻", "note": "In [Zn(H₂PO₄)₂(H₂O)₃].", "B3LYP-D4": 1.985}, {"member": "silicate, as H₃SiO₄⁻", "note": "In [Zn(H₃SiO₄)₂(H₂O)₃].", "B3LYP-D4": 1.99}]}]}